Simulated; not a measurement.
{"film": "amorphous In–Ga oxide (In:Ga = 2:1)", "defect": "one added H", "series": "Added H atoms in amorphous In–Ga oxide (In:Ga = 2:1), from site to site", "method": "Plane-wave PAW DFT in our DFT code, at the one k-point (¼, ¼, ¼) and at the film's own fixed lattice. r²SCAN found the structures, with the middle of a smooth cutoff at 330 eV in the searches and then at 540 eV. HSE06, DD-PBE0 and HISS are single points at those structures, at 510 eV. DD-PBE0 has 1/ε∞ = 0.259 of exact exchange, by the film's calculated ε∞, and HISS is a double range-separated hybrid. An even number of electrons was relaxed without spin, and then tested for a lower magnetic state in r²SCAN, but in the hybrids only at saddles with a narrow gap. \"HSE06, relaxed\" is no single point, but has each structure converged again in HSE06. At each charge DFT relaxed starting structures about the site, and for a full shell that stayed there a learned potential proposed more. The lowest form at the site was taken, which needn't be the lowest in the cell. Where hops were searched, it then settled, step by step, into any lower minimum that it reaches with its electrons kept, either over less than 0.2 eV or, if that minimum is no hop away, by a way no higher than its lowest hop. Values are for the settled form unless they say otherwise. H was searched throughout one sphere, of radius 3.5 Å about an O, so its forms lie at different places. At +1 it's a hydroxyl. At −1 it was searched as H⁻ on metal, and separately as a hydroxyl beside two electrons that metals trap within 4.2 Å of the H, and a level takes the lower of those in each method unless it says otherwise. That second search mostly began by drawing two metals together as the O between them made way. It had no learned potential, hops or settling, so how fast its form arises is unknown, and charge 0 wasn't started from it. A hop moves an O or H by over 1.5 Å to another site, or changes what an H is bonded to. It keeps any trapped electrons at every minimum and saddle on its way, and in r²SCAN has a barrier back of at least 0.15 eV. Its barrier is r²SCAN's highest saddle over the start, with no zero-point energy or correction for images. Where it has several, those within 0.1 eV of that one were tested too, and some lower ones, as where its prefactor is large. Its rate adds the waiting time over any of them that lengthens the wait by a quarter or more in some method. An untested one may still be the slowest. A rate is along that one way, and counts no time in any minimum but the start. A hop's end may fall further. A single hop may be undone, so these aren't the activation energies of diffusion. Climbing-image nudged elastic bands (NEBs) ran towards the likeliest neighbouring minima. A saddle was sought at each hump, and any that converged was relaxed down both sides, until saddles, or NEBs with no hump, joined the two ends, or a few rounds had run. The lowest hops found are given, with each sort of end in turn. Rates are from harmonic transition-state theory with quantum modes and no thermal expansion, times Skodje and Truhlar's tunnelling factor for a parabolic barrier. A prefactor is one saddle's rate divided by exp(−barrier/kT), so it includes the zero-point energy, which the barrier leaves out. Every method's rate has r²SCAN's prefactor, in which any other mode within 15 cm⁻¹ of zero counts as 15. The modes are the whole cell's, at the lower cutoff. Structures and charges are r²SCAN's. In, Ga and Zn count as bonded to O within 2.65, 2.35 and 2.5 Å, and to H within 2.45, 2.2 and 2.25. A bond to O is broken or made if it passes that by 0.15 Å on both sides. Coordinates are in Å from the O, the vacant site, the H or the middle of two H.", "film's_making": "The film is modelled by 8 cubic, periodic and stoichiometric cells of 180 atoms, with no surface and no hydrogen of their own. A learned potential cooled each from a melt, at 10 K/ps from 1,900 to 700 K, at no pressure. r²SCAN relaxed the cells to zero pressure, though a cube keeps a shear stress of about 1 GPa, and aged them: it put a vacancy (neutral, and +2) or a proton at each O, or a hydride beside each metal atom, relaxed, undid that and relaxed again, and kept any form that was over 0.04 eV lower with no O–O or metal–metal bond. A wider search can still find lower ones. A sputtered or ALD film isn't made so, and its structure may differ.", "known_errors": "At 34 sites r²SCAN's search was repeated with twice the effort and another seed. Of their 50 lowest barriers, 37 stayed within 0.05 eV. The rest moved by a median of 24%, and three several-fold, mostly as the defect began in another form. At the full cutoff and with opposite finite differences, 12 hops' r²SCAN prefactors moved by 0.08 of a decade (root mean square; 20%), but the harmonic approximation itself wasn't tested. Converged again in cells eight times as large, in r²SCAN at the lower cutoff, 61 barriers moved by 0.10 eV (root mean square; 12% of their mean), and most where the defect rearranges the film widely. Nine more had saddles whose filled level lay over r²SCAN's conduction edge or within 0.3 eV of it, and at least four of those ionised. Even with their electrons kept at the defect, the nine fell by 25% on average (17% in HSE06 at those structures), and two by over 75%. At the same structures, 31 r²SCAN barriers differed in VASP by 0.05 eV (root mean square; 6%). Against the RPA at the same structures, 36 barriers of defects with H were on average 12% lower in r²SCAN, and 7 to 8% in HSE06 and DD-PBE0, while HISS's scattered by 12%. For 24 of bare vacancies, the root mean square difference was 5% in HSE06 and DD-PBE0, 10% in r²SCAN and 14% in HISS. ", "lab_check": "We found no measurement of single hops in a film, or of H⁻'s, so only H⁺'s long-range diffusion was tested. For H⁺ in crystalline In₂O₃, HSE06's diffusivity at 450 °C was 6 times the measured one, within our bar of 30 times, but its activation energy was 44% (0.21 eV) too high, which misses our bar of 25%. In amorphous InGaZnO₄, HSE06's diffusivity (a geometric mean of eight cells) was off from four measured ones by a factor of 12 (from the logarithms' root mean square), within the bar of 30, being about 12 times too low at 100 °C and 19 times too high at 400. Its activation energy was 54% (0.44 eV) over the slope through those four, which misses the bar of 25%, and the other methods' were 46 to 68% over. The search was widened after the first comparison, in which HSE06 had a factor of 14 and 61%. The four are from one study, by way of a later paper's figure, of films rich in H whose ratio we took to be 1:1:1, and don't lie on one line: deuterium's slope up to 200 °C is 0.89 eV, and H's from 300 °C is 1.29. In crystalline ZnO, where we set no bar as measured slopes disagree, HSE06's diffusivity at 300 °C was about 85 times two measured ones, which traps may lower. Models of films' anneals and transistors' drift that were built on like calculations have missed their tests against measurements.", "cell": {"atoms": "In48 Ga24 O108", "side_Å": 13.15, "film's_density_g/cm³": 6.44}, "site": "cell 2, site 101, an O that was chosen at random, apart from its cell's others", "charges": [{"charge": "+1", "start": {"hydrogen_is": "a hydroxyl", "hydrogen": [{"nearest_O_Å": 0.98, "next_O_Å": 2.24, "between_those_O_Å": 3.16, "nearest_O's_metals": "In at 2.19 Å (6 O), In at 2.23 Å (6 O), In at 2.40 Å (5 O)", "Bader_charge_e": 0.6}]}, "search": "15 relaxations at neighbouring places, 49 NEBs and 51 saddles", "hops": [{"hop": "the proton moves to another O", "saddles_on_the_way": 1, "H_moves_Å": [1.09], "film's_change": {"furthest_move": "In by 0.71 Å", "move_over_0.5_Å": "1 In", "bonds_broken": "1 In–O", "bonds_made": "1 In–O"}, "saddle": {"its_unstable_mode_moves_most": "H", "hydrogen": [{"nearest_O_Å": 1.235, "next_O_Å": 1.27, "between_those_O_Å": 2.5, "nearest_O's_metals": "Ga at 1.93 Å (5 O), In at 2.22 Å (5 O), In at 2.28 Å (6 O)", "Bader_charge_e": 0.62}], "atoms_within_3.5_Å_of_the_moving_H_xyz": "H 0.00 0.00 0.00; O 0.91 -0.57 -0.60; O -0.99 0.44 0.66; Ga 1.89 -1.79 0.53; In -0.32 -1.42 -2.25; O -1.54 0.18 -2.20; In -1.07 -0.86 2.35; O 0.24 -2.36 1.36; O 1.12 2.00 -1.82; In -2.62 1.16 -0.67; In -0.74 2.48 1.41; In 2.75 0.65 -1.21; O 0.51 1.29 2.83; O -1.45 2.91 -0.52", "imaginary_wavenumber_cm⁻¹": 1081}, "end": {"hydrogen_is": "a hydroxyl", "hydrogen": [{"nearest_O_Å": 0.991, "next_O_Å": 1.96, "between_those_O_Å": 2.93, "nearest_O's_metals": "Ga at 1.98 Å (5 O), In at 2.26 Å (5 O), In at 2.30 Å (6 O)", "Bader_charge_e": 0.62}]}, "end_over_the_start_eV": {"r²SCAN": 0.15, "HSE06": 0.14, "DD-PBE0": 0.14, "HISS": 0.11}, "barrier_eV": {"r²SCAN": 0.35, "HSE06": 0.37, "DD-PBE0": 0.38, "HISS": 0.4, "HSE06, relaxed": 0.33}, "barrier's_range_across_methods": {"eV": 0.07, "percent_of_their_mean": 20}, "zero-point_change_eV": -0.13, "rates": {"100 °C": {"prefactor_THz": 1500.0, "log10_of_the_rate_per_second": {"r²SCAN": 10.4, "HSE06": 10.2, "DD-PBE0": 10.1, "HISS": 9.7, "HSE06, relaxed": 10.7}, "range_in_decades": 1.0, "H's_rate_over_D's": 4.6}, "250 °C": {"prefactor_THz": 400.0, "log10_of_the_rate_per_second": {"r²SCAN": 11.2, "HSE06": 11.0, "DD-PBE0": 11.0, "HISS": 10.7, "HSE06, relaxed": 11.4}, "range_in_decades": 0.7, "H's_rate_over_D's": 3.1}, "400 °C": {"prefactor_THz": 210.0, "log10_of_the_rate_per_second": {"r²SCAN": 11.7, "HSE06": 11.5, "DD-PBE0": 11.5, "HISS": 11.3, "HSE06, relaxed": 11.9}, "range_in_decades": 0.6, "H's_rate_over_D's": 2.4}}, "notes": ["At the end, relaxing in HSE06 led to another structure, with a move of 0.5 Å, so that has no value."]}, {"hop": "the proton moves to another O", "saddles_on_the_way": 1, "H_moves_Å": [1.91], "film's_change": {"furthest_move": "O by 0.46 Å"}, "saddle": {"its_unstable_mode_moves_most": "H", "hydrogen": [{"nearest_O_Å": 1.147, "next_O_Å": 1.29, "between_those_O_Å": 2.41, "nearest_O's_metals": "In at 2.18 Å (6 O), In at 2.22 Å (6 O), In at 2.33 Å (5 O)", "Bader_charge_e": 0.6}], "atoms_within_3.5_Å_of_the_moving_H_xyz": "H 0.00 0.00 0.00; O -0.95 -0.13 -0.63; O 0.82 0.01 1.00; In -0.80 -1.97 0.60; In -0.98 2.19 -0.42; In 2.32 1.48 0.37; O -1.65 1.85 1.44; O 1.06 2.76 -0.94; In 0.07 1.39 2.89; O -2.37 -1.28 1.76; In -2.17 0.18 -2.41; In 2.02 -1.41 2.25; O 0.52 -3.38 -0.45; O -1.08 2.10 -2.53", "imaginary_wavenumber_cm⁻¹": 683}, "end": {"hydrogen_is": "a hydroxyl", "hydrogen": [{"nearest_O_Å": 0.999, "next_O_Å": 1.6, "between_those_O_Å": 2.56, "nearest_O's_metals": "In at 2.19 Å (6 O), In at 2.27 Å (6 O), In at 2.48 Å (7 O)", "Bader_charge_e": 0.6}]}, "end_over_the_start_eV": {"r²SCAN": 0.4, "HSE06": 0.35, "DD-PBE0": 0.34, "HISS": 0.27, "HSE06, relaxed": 0.35}, "barrier_eV": {"r²SCAN": 0.61, "HSE06": 0.58, "DD-PBE0": 0.59, "HISS": 0.56, "HSE06, relaxed": 0.59}, "barrier's_range_across_methods": {"eV": 0.04, "percent_of_their_mean": 7}, "zero-point_change_eV": -0.12, "rates": {"100 °C": {"prefactor_THz": 440.0, "log10_of_the_rate_per_second": {"r²SCAN": 6.5, "HSE06": 6.8, "DD-PBE0": 6.7, "HISS": 7.0, "HSE06, relaxed": 6.7}, "range_in_decades": 0.6, "H's_rate_over_D's": 4.1}, "250 °C": {"prefactor_THz": 150.0, "log10_of_the_rate_per_second": {"r²SCAN": 8.3, "HSE06": 8.5, "DD-PBE0": 8.5, "HISS": 8.7, "HSE06, relaxed": 8.5}, "range_in_decades": 0.4, "H's_rate_over_D's": 2.8}, "400 °C": {"prefactor_THz": 84.0, "log10_of_the_rate_per_second": {"r²SCAN": 9.4, "HSE06": 9.6, "DD-PBE0": 9.5, "HISS": 9.7, "HSE06, relaxed": 9.5}, "range_in_decades": 0.3, "H's_rate_over_D's": 2.3}}}, {"hop": "the proton moves to another O", "saddles_on_the_way": 1, "H_moves_Å": [2.6], "film's_change": {"furthest_move": "O by 0.79 Å", "move_over_0.5_Å": "1 O and 2 In", "bonds_broken": "2 In–O", "bonds_made": "3 In–O"}, "saddle": {"its_unstable_mode_moves_most": "H", "hydrogen": [{"nearest_O_Å": 1.194, "next_O_Å": 1.25, "between_those_O_Å": 2.43, "nearest_O's_metals": "In at 2.16 Å (6 O), In at 2.20 Å (6 O), In at 2.36 Å (5 O), In at 2.41 Å (6 O)", "Bader_charge_e": 0.6}], "atoms_within_3.5_Å_of_the_moving_H_xyz": "H 0.00 0.00 0.00; O 0.34 1.14 0.09; O -0.28 -1.21 0.15; In 1.47 -0.01 1.60; Ga -1.96 -1.04 -0.73; O -0.34 0.26 2.58; In -0.52 1.92 -1.73; O -1.99 0.39 -1.91; In -1.33 1.87 1.66; O -2.79 0.19 0.57; O 2.47 -1.53 0.41; In 1.03 -2.82 -0.56; O 0.64 0.83 -3.12; O -1.94 2.76 -0.19; In -1.26 -2.60 1.77; O -1.53 -2.29 -2.15", "imaginary_wavenumber_cm⁻¹": 816}, "end": {"hydrogen_is": "a hydroxyl", "hydrogen": [{"nearest_O_Å": 0.995, "next_O_Å": 1.67, "between_those_O_Å": 2.65, "nearest_O's_metals": "Ga at 1.92 Å (5 O), In at 2.24 Å (5 O), In at 2.40 Å (6 O)", "Bader_charge_e": 0.61}]}, "end_over_the_start_eV": {"r²SCAN": 0.89, "HSE06": 0.83, "DD-PBE0": 0.82, "HISS": 0.76, "HSE06, relaxed": 0.83}, "barrier_eV": {"r²SCAN": 1.08, "HSE06": 1.02, "DD-PBE0": 1.02, "HISS": 0.96, "HSE06, relaxed": 1.02}, "barrier's_range_across_methods": {"eV": 0.12, "percent_of_their_mean": 12}, "zero-point_change_eV": -0.09, "rates": {"100 °C": {"prefactor_THz": 57.0, "log10_of_the_rate_per_second": {"r²SCAN": -0.9, "HSE06": 0.0, "DD-PBE0": 0.0, "HISS": 0.7, "HSE06, relaxed": -0.1}, "range_in_decades": 1.6, "H's_rate_over_D's": 4.0}, "250 °C": {"prefactor_THz": 20.0, "log10_of_the_rate_per_second": {"r²SCAN": 2.9, "HSE06": 3.5, "DD-PBE0": 3.5, "HISS": 4.0, "HSE06, relaxed": 3.4}, "range_in_decades": 1.1, "H's_rate_over_D's": 2.8}, "400 °C": {"prefactor_THz": 12.0, "log10_of_the_rate_per_second": {"r²SCAN": 5.0, "HSE06": 5.4, "DD-PBE0": 5.4, "HISS": 5.8, "HSE06, relaxed": 5.4}, "range_in_decades": 0.9, "H's_rate_over_D's": 2.3}}}]}, {"charge": "−1", "start": {"hydrogen_is": "H on metal", "hydrogen": [{"nearest_O_Å": 2.4, "its_metals": "In at 1.87 Å (5 O), In at 1.99 Å (5 O), In at 2.43 Å (5 O)", "Bader_charge_e": -0.47}]}, "search": "43 relaxations at neighbouring places, 15 NEBs and 19 saddles, after pooling with another search in this cell", "ionising": "It can give electrons to the conduction band, as it becomes a hydroxyl. In r²SCAN the lowest such way found has its top 0.86 eV over the start. That is only an upper bound, and has no rate, since the band lies well over its true edge at this k-point.", "hops": [{"hop": "H moves among the metals", "saddles_on_the_way": 2, "H_moves_Å": [3.6], "film's_change": {"furthest_move": "O by 1.06 Å", "move_over_0.5_Å": "4 O and 1 In", "bonds_broken": "3 In–O", "bonds_made": "2 In–O and 1 Ga–O"}, "saddle": {"its_unstable_mode_moves_most": "H", "hydrogen": [{"nearest_O_Å": 2.374, "its_metals": "Ga at 1.71 Å (4 O), In at 2.30 Å (5 O)", "Bader_charge_e": -0.5}], "atoms_within_3.5_Å_of_the_moving_H_xyz": "H 0.00 0.00 0.00; Ga -1.30 -0.45 -1.02; In 2.13 -0.85 -0.03; O 1.88 1.43 -0.21; O -0.72 -2.18 -0.68; O -0.65 0.75 -2.23; O -1.05 1.32 1.83; In 0.17 2.47 0.63; O 1.33 -1.27 1.82; O -2.86 0.16 -0.22; In 1.38 1.25 -2.32; O 2.04 -0.90 -2.19; In 0.38 0.23 3.10; In -0.01 -2.92 1.19", "imaginary_wavenumber_cm⁻¹": 109}, "end": {"hydrogen_is": "H on metal", "hydrogen": [{"nearest_O_Å": 2.387, "its_metals": "In at 1.85 Å (5 O), Ga at 1.91 Å (4 O)", "Bader_charge_e": -0.45}]}, "end_over_the_start_eV": {"r²SCAN": 0.21, "HSE06": 0.14, "DD-PBE0": 0.14, "HISS": 0.11, "HSE06, relaxed": 0.15}, "barrier_eV": {"r²SCAN": 0.47, "HSE06": 0.47, "DD-PBE0": 0.47, "HISS": 0.51, "HSE06, relaxed": 0.51}, "barrier's_range_across_methods": {"eV": 0.04, "percent_of_their_mean": 9}, "zero-point_change_eV": -0.03, "rates": {"100 °C": {"prefactor_THz": 27.0, "log10_of_the_rate_per_second": {"r²SCAN": 7.1, "HSE06": 7.1, "DD-PBE0": 7.1, "HISS": 6.5, "HSE06, relaxed": 6.6}, "range_in_decades": 0.6, "H's_rate_over_D's": 1.1}, "250 °C": {"prefactor_THz": 26.0, "log10_of_the_rate_per_second": {"r²SCAN": 8.9, "HSE06": 8.9, "DD-PBE0": 8.9, "HISS": 8.5, "HSE06, relaxed": 8.5}, "range_in_decades": 0.4, "H's_rate_over_D's": 1.0}, "400 °C": {"prefactor_THz": 26.0, "log10_of_the_rate_per_second": {"r²SCAN": 9.9, "HSE06": 9.9, "DD-PBE0": 9.9, "HISS": 9.6, "HSE06, relaxed": 9.6}, "range_in_decades": 0.3, "H's_rate_over_D's": 1.0}}}, {"hop": "H moves among the metals", "saddles_on_the_way": 2, "H_moves_Å": [4.16], "film's_change": {"furthest_move": "O by 1.39 Å", "move_over_0.5_Å": "4 O, 1 In and 1 Ga", "bonds_broken": "3 In–O and 1 Ga–O", "bonds_made": "4 In–O and 1 Ga–O"}, "saddle": {"its_unstable_mode_moves_most": "H", "hydrogen": [{"nearest_O_Å": 2.154, "its_metals": "In at 1.95 Å (6 O), Ga at 2.13 Å (4 O), In at 2.30 Å (4 O)", "Bader_charge_e": -0.46}], "atoms_within_3.5_Å_of_the_moving_H_xyz": "H 0.00 0.00 0.00; In -0.62 1.43 1.18; Ga 1.27 -0.90 1.45; O 0.21 -2.11 0.38; O 0.06 2.05 -0.79; In -0.03 -1.61 -1.64; O -0.16 -0.35 2.48; O 2.34 0.54 0.97; In 1.95 1.45 -1.27; O 1.49 -0.42 -2.33; O -2.50 0.30 1.32; O -1.75 -0.51 -2.26; In -1.85 -1.67 1.59", "imaginary_wavenumber_cm⁻¹": 148}, "end": {"hydrogen_is": "H on metal", "hydrogen": [{"nearest_O_Å": 2.518, "its_metals": "In at 1.84 Å (6 O)", "Bader_charge_e": -0.47}]}, "end_over_the_start_eV": {"r²SCAN": 0.15, "HSE06": 0.16, "DD-PBE0": 0.15, "HISS": 0.16, "HSE06, relaxed": 0.2}, "barrier_eV": {"r²SCAN": 0.62, "HSE06": 0.62, "DD-PBE0": 0.63, "HISS": 0.71, "HSE06, relaxed": 0.63}, "barrier's_range_across_methods": {"eV": 0.09, "percent_of_their_mean": 14}, "zero-point_change_eV": -0.05, "rates": {"100 °C": {"prefactor_THz": 160.0, "log10_of_the_rate_per_second": {"r²SCAN": 5.8, "HSE06": 5.8, "DD-PBE0": 5.7, "HISS": 4.6, "HSE06, relaxed": 5.7}, "range_in_decades": 1.2, "H's_rate_over_D's": 1.3}, "250 °C": {"prefactor_THz": 140.0, "log10_of_the_rate_per_second": {"r²SCAN": 8.2, "HSE06": 8.2, "DD-PBE0": 8.1, "HISS": 7.3, "HSE06, relaxed": 8.1}, "range_in_decades": 0.9, "H's_rate_over_D's": 1.2}, "400 °C": {"prefactor_THz": 130.0, "log10_of_the_rate_per_second": {"r²SCAN": 9.5, "HSE06": 9.5, "DD-PBE0": 9.4, "HISS": 8.8, "HSE06, relaxed": 9.4}, "range_in_decades": 0.7, "H's_rate_over_D's": 1.1}}}], "notes": ["It also shifts to and from a neighbouring place, over less than 0.2 eV and with too low a barrier back to count as a hop."]}], "note_on_the_runs": "A run of rough relaxations has up to four, with the time of all and the steps of the longest.", "run_times": ["rough r²SCAN relaxations of a search, in our DFT code, 16 runs (181 atoms): 193 to 1,341 s each on 4 vCPUs (AMD EPYC, Intel Xeon).", "rough r²SCAN bands, with their saddles and descents, in our DFT code, 57 runs (181 atoms): 122 to 4,634 s each on 8 vCPUs (AMD EPYC, Intel Xeon).", "rough r²SCAN bands, with their saddles and descents, in our DFT code, 7 runs (181 atoms): 348 to 1,596 s each on 4 vCPUs (AMD EPYC, Intel Xeon).", "r²SCAN saddle search and single point, in our DFT code, 6 runs (181 atoms): 274 to 852 s each on 8 vCPUs (AMD EPYC, AMD EPYC 9755, Intel Xeon).", "single points in HSE06, DD-PBE0, HISS, with the search for lower states, in our DFT code, 8 runs (181 atoms): 1,100 to 2,272 s each on 16 vCPUs (Intel Xeon).", "HSE06 saddle search and single point, in our DFT code, 4 runs (181 atoms): 976 to 5,569 s each on 16 vCPUs (Intel Xeon).", "r²SCAN relaxation and single point, in our DFT code, 5 runs (181 atoms): 224 to 303 s each on 8 vCPUs (AMD EPYC, Intel Xeon).", "HSE06 relaxation and single point, in our DFT code, 4 runs (181 atoms): 674 to 1,346 s each on 16 vCPUs (Intel Xeon).", "the whole cell's rough r²SCAN force constants, by finite differences, in our DFT code, 4 runs (181 atoms): 15,747 to 21,967 s each on 4 vCPUs (AMD EPYC).", "the whole cell's rough r²SCAN force constants, by finite differences, in our DFT code, 3 runs (181 atoms): 220 to 283 s each on one H100.", "a rough r²SCAN saddle and its descents, in our DFT code (181 atoms): 784 s on 4 vCPUs (Intel Xeon).", "single points in HSE06, DD-PBE0, HISS, with the search for lower states, in our DFT code, 2 runs (181 atoms): 40 to 43 s each on one H100.", "HSE06 saddle search and single point, in our DFT code (181 atoms): 28 s on one H100.", "HSE06 relaxation and single point, in our DFT code (181 atoms): 23 s on one H100."]}